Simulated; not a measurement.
{"formula": "LaNi2AsP", "space_group": "P4/nmm", "property": "optical response and colour of a metal", "method": {"name": "r²SCAN", "program": "dft", "known_error": "In our tests on 21 metals, its reflectance near 633 nm missed the measured one by 4 percentage points in the median, but by 19 to 28 in copper, TiN and AuAl₂, and in an earlier test by 38 in VN."}, "notes": ["The spectrum is that of independent particles, without local fields or spin–orbit coupling. The free electrons' damping isn't calculated, but taken as 0.1 eV. The transitions between bands are smeared by 0.1 eV, and their lifetimes, which would smooth peaks and dips, are left out.", "A reflectance is a flat surface's at normal incidence, and the colour is that of its mirror reflection in daylight. They and ε are means over polarisations. The film is free-standing and has that mean ε, and the sunlight is AM1.5G. The sphere is far smaller than the wavelength, and a value for a range is a mean over photon energy.", "r²SCAN misplaces the f levels of La, so the transitions from or to them are unreliable.", "The lowest plasmon is taken as the first energy at which ε₁ rises through zero with an ε₂ under 2, or under 5 if that zero is sharp. The strongest peak of energy loss can lie far higher. Over 8 eV ε₁ often grazes zero, so the plasmon can be many eV wide, and another zero could have counted. Its energy hasn't been tested against measurement."], "structure": {"origin_choice": 2, "cell": {"a": 4.165, "c": 9.322}, "sites": [["La", "2c", 0.25, 0.25, 0.2407], ["Ni", "2a", 0.75, 0.25, 0], ["Ni", "2c", 0.25, 0.25, 0.6258], ["As", "2b", 0.75, 0.25, 0.5], ["P", "2c", 0.25, 0.25, 0.876]], "relaxed_in": "r²SCAN", "starting_structure": "a calculated one from the Open Quantum Materials Database"}, "values": {"unscreened_plasma_energy_of_free_electrons_eV": 3.68, "least_unscreened_plasma_energy_over_polarisations_eV": 2.81, "polarisation_of_plasmon_and_onset": "across c", "lowest_plasmon_eV": 16.29, "interband_onset_eV": null, "reflectance_percent": {"450 nm": 46, "550 nm": 45, "633 nm": 44, "650 nm": 44}, "permittivity_at_633_nm": {"ε1": 3.5, "ε2": 14}, "interband_ε2": {"0.5 eV": 72, "0.75 eV": 41, "1 eV": 21, "1.25 eV": 19, "1.5 eV": 16, "2 eV": 14, "3 eV": 10, "5 eV": 8.3}, "colour_CIELAB": {"L*": 73, "a*": -1, "b*": -1, "C*": 1}, "sunlight_absorbed_by_an_opaque_piece_percent": 48, "daylight_through_a_10_nm_film_percent": 31, "width_of_hyperbolic_range_eV": 0.0, "absorption_of_a_small_sphere_in_water_um2_per_um3": {"400 to 700 nm": 16, "700 to 1350 nm": 7.9}, "mean_interband_ε2_from_800_to_2500_nm": 31}, "ground_state": {"method": "r²SCAN", "program": "dft", "energy_above_hull_meV_per_atom": 70, "magnetic_order": "none"}, "notes_on_the_results": {"notes": ["The free electrons' plasma energy is 3.68 eV (4.1 across c and 2.8 along c). The plasmon is given for light polarised across c, where the crystal conducts best. That polarisation's ε₁ first rises through zero at 1.46 eV, but with an ε₂ of 19 that is too damped to count as a plasmon. The lowest zero that is sharp, or has little loss, is the plasmon at 16.29 eV.", "Up to 8 eV, the mean ε₂ of the transitions between bands has local peaks of 13 at 4.3 eV, 11 at 6.3 eV and 8.2 at 7.6 eV. For light polarised across c, the ε₂ of the transitions between bands is already over 1 at 0.3 eV, the lowest energy that is looked at, so no onset is given. A clear window, in which it stays under 1 just above the plasmon, is looked for only where the plasmon lies under 5 eV.", "At 633 nm, by axis, ε is 1.5 + 15i across c and 7.4 + 10i along c. Depending on the polarisation, it reflects 48% across c and 37% along c, a contrast of 11 points.", "The absorption of a small sphere of it in water has no strong, clear peak between 0.5 and 5 eV, but rises to 59 μm² per μm³ by 5 eV. The sphere's plasmon needs ε₁ near −3.5 and a small ε₂.", "From 4.98 eV to 5.62 eV, ε₁ is negative for one polarisation and positive for another, and that is the widest of several such stretches. But to count as hyperbolic it has to be larger in size than ε₂ in both, and no such range is 0.05 eV wide. Within that stretch it comes nearest at 5.17 eV, where ε is −1.3 + 8.0i across c and 1.1 + 7.0i along c."]}, "run_times": {"this_property": ["r²SCAN single point with independent-particle optics (10 atoms, 384 k-points, 192-point k-mesh for the optics, 161 bands, k·p interpolation between the k-points): 1.8 min on 4 vCPUs (AMD EPYC)."]}}